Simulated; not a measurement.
{"formula": "PbNpF6", "space_group": "Fm-3m", "property": "relaxed structure and formation energy", "method": {"name": "r²SCAN", "program": "dft", "known_error": "On compounds of Pa to Cm in our tests, with or without rVV10, it missed over 50 measured formation enthalpies by 0.07 to 0.08 eV per atom and 147 volumes by 2.2% on average."}, "notes": ["A learned potential took the relaxation's first steps, and DFT finished it. No distortion of lower symmetry was looked for, except any that an order of spins or orbitals brings, so the crystal may be unstable against one.", "The values with spin–orbit coupling rest on a further run, with no atom moved and the spins started along c. All the others leave it out. With Pa to Cm we haven't tested the coupling's effect on the formation energy against measurement, and it can differ much between functionals and between programs.", "The hull is built from a list of measured and predicted phases of these elements, in the same method. Most of those were relaxed by a learned potential and then loosely by DFT, which in a few left the potential's cell as it was.", "In our tests the cohesive energies of Th to Cm missed by up to 1 eV per atom.", "Without spin–orbit coupling, which lowers free atoms of Tl, Pb, Bi and Po, the cohesive energy is too high.", "The formation energy is relative to fcc Pb, α-Np and F₂ molecules.", "Our list of phases has no other structure of this formula, so none was compared.", "A partly filled 5f shell has several states in r²SCAN, and a calculation can end in one that is up to 0.1 eV per atom above the lowest, with another gap and another ranking of the magnetic orders.", "The moments on neptunium are the spins alone, without the orbital moment, which opposes the spin and is usually as large or larger. The real moments on neptunium, and their order, may be quite different, or they may vanish.", "Neptunium has no stable isotope, so this crystal is radioactive.", "With spin–orbit coupling a gap in r²SCAN is usually too narrow, so it needn't be nearer the real one than the gap without.", "r²SCAN can choose the wrong magnetic order, or give one to a crystal that really has none."], "caution": "Some of these results are doubtful; see the notes after them.", "structure": {"cell": {"a": 9.242}, "sites": [["Pb", "4a", 0, 0, 0], ["Np", "4b", 0.5, 0.5, 0.5], ["F", "24e", 0.265, 0, 0]], "relaxed_in": "r²SCAN", "before_relaxation": {"source": "a calculated one from the Alexandria database", "space_group": "Fm-3m", "cell": {"a": 9.284}, "sites": [["Pb", "4a", 0, 0, 0], ["Np", "4b", 0.5, 0.5, 0.5], ["F", "24e", 0.2659, 0, 0]]}}, "values": {"formation_energy_eV_per_atom": -3.405, "energy_above_hull_meV_per_atom": 70, "cohesive_energy_eV_per_atom": 4.96, "band_gap_eV": 2.09, "gap_is_direct": true, "least_direct_gap_eV": 2.09, "density_g_per_cm3": 4.7, "volume_Å3_per_atom": 24.67, "magnetic_order": "ferromagnetic", "kind_of_order_is_decided_in_this_method": false, "net_moment_μB_per_formula_unit": 3.0, "formation_energy_with_spin_orbit_eV_per_atom": -3.355, "band_gap_with_spin_orbit_eV": 1.78, "dimensions_of_bonding": 3, "is_polar": false, "nearest_neighbours_Å": {"Np–F": 2.17, "Pb–F": 2.45}, "neighbours": {"Pb": "6 F at 2.45 Å [PbF₆ octahedron]", "Np": "6 F at 2.17 Å [NpF₆ octahedron]", "F": "1 Np at 2.17 Å and 1 Pb at 2.45 Å"}, "lowest_mixture_of_other_formulas": [{"formula": "Pb2NpF8", "space_group": "C2/m", "share_of_atoms": 0.688, "formation_energy_eV_per_atom": -3.237, "structure_is_from": "Alexandria"}, {"formula": "NpF4", "space_group": "C2/c", "share_of_atoms": 0.312, "formation_energy_eV_per_atom": -4.0, "structure_is_from": "OQMD"}], "energy_above_that_mixture_meV_per_atom": 70}, "notes_on_the_results": {"notes": ["Through its 6 F, Pb shares corners with 6 Np. Through its 6 F, Np shares corners with 6 Pb.", "The magnetic order is undecided, since the orders that were compared may have ended in different structures or states.", "The band gap is direct, at L. Both edges of the gap belong to the majority spin. The conduction bands are as low at Γ, to within 0.01 eV. r²SCAN puts the filled 5f levels of neptunium too high and the empty ones too low, so the real gap may be much wider than r²SCAN's, as it was by 1.5 to 2 eV in our tests of three dioxides."]}, "run_times": {"relaxation_and_ground_state": ["The learned potential PET-OMat, first guess at the structure, which DFT may not use (8 atoms): 12 s on 4 vCPUs (AMD EPYC).", "r²SCAN single point, 7 runs: from 3 s (8 atoms, 3×3×3 k-mesh, light settings) to 65 s (16 atoms, 32 k-points, spin-polarised, light settings) on 4 vCPUs (Intel Xeon), summing to 2.8 min.", "r²SCAN single point, 3 runs (16 atoms, spin-polarised): from 16 s (108 k-points) to 61 s (256 k-points) on 16 vCPUs, summing to 1.8 min.", "r²SCAN relaxation (8 atoms, 4×4×4 k-mesh, spin-polarised, 5 steps): 32 s on 4 vCPUs (Intel Xeon).", "r²SCAN relaxation, 2 runs (16 atoms, spin-polarised): 63 s (108 k-points, 4 steps) and 6.4 min (256 k-points, 7 steps) on 16 vCPUs.", "r²SCAN single point with band energies, 3 runs (8 atoms, spin-polarised): from 14 s (3×3×3 k-mesh, bands at 10 k-points) to 29 s (6×6×6 k-mesh, bands at 32 k-points) on 4 vCPUs (Intel Xeon), summing to 63 s.", "r²SCAN+SOC single point with band energies (8 atoms, 3×3×3 k-mesh, bands at 10 k-points): 68 s on 4 vCPUs (Intel Xeon).", "r²SCAN+SOC single point with band energies (8 atoms, 3×3×3 k-mesh, with a search for the band edges over many further k-points): 30 s on 16 vCPUs (AMD EPYC).", "Together these used 3.0 vCPU-hours."]}}